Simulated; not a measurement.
{"formula": "YPd7P2", "space_group": "I4/mmm", "property": "plasma frequency and Fermi velocity", "method": {"name": "r²SCAN", "program": "The DFT code and BoltzTraP2 26.3.1", "known_error": "In our tests on 28 metals, its plasma frequencies missed the measured ones by 13% in the median and were mostly too high, most of all in the magnets Fe and FeSn, at 1.7 and 2.6 times the measured."}, "notes": ["BoltzTraP2 interpolated the bands from 302 irreducible k-points. The sums over the Fermi surface are at 300 K, without spin–orbit coupling. The plasma frequency is Drude's, unscreened. All electrons are taken to have one mean free path λ, which isn't calculated. Correlations that make electrons heavier are left out."], "values": {"plasma_frequency_eV": 4.03, "rms_fermi_velocity_1e5_m_per_s": 4.67, "resistivity_times_mean_free_path_1e-16_ohm_m2": 16.4, "lowest_plasma_frequency_eV": 3.29, "highest_plasma_frequency_eV": 4.35, "resistivity_times_mean_free_path_along_best_axis_1e-16_ohm_m2": 13.4, "resistivity_times_mean_free_path_along_worst_axis_1e-16_ohm_m2": 28.9}, "structure": {"cell": {"a": 4.018, "c": 19.823}, "sites": [["Y", "2a", 0, 0, 0], ["Pd", "2b", 0, 0, 0.5], ["Pd", "4d", 0, 0.5, 0.25], ["Pd", "8g", 0, 0.5, 0.1087], ["P", "4e", 0, 0, 0.3252]], "relaxed_in": "r²SCAN", "starting_structure": "a calculated one from the Alexandria database"}, "ground_state": {"method": "r²SCAN", "program": "dft", "energy_above_hull_meV_per_atom": 63, "magnetic_order": "none"}, "notes_on_the_results": {"notes": ["The plasma frequency is 4.35 eV in the ab plane and 3.29 along c, with a root mean square of 4.03. On their own k-mesh, these sums have 0.45 states per eV and atom at the Fermi level.", "The resistivity times λ is 13.4 × 10⁻¹⁶ Ω m² in the ab plane and 28.9 along c, with a harmonic mean of 16.4."]}, "run_times": {"this_property": ["r²SCAN single point with band energies (10 atoms, 288 k-points, bands at 60 k-points): 16 s on 4 vCPUs (AMD EPYC).", "r²SCAN single point with band energies, 4 runs (10 atoms, 288 k-points): from 11 s (bands at 157 k-points) to 16 s (bands at 320 k-points) on 16 vCPUs (AMD EPYC), summing to 52 s.", "BoltzTraP2, band interpolation and Boltzmann transport, 3 runs (10 atoms, 5 bands): from 6 s (60 irreducible k-points) to 9 s (302 irreducible k-points) on 4 vCPUs (AMD EPYC), summing to 23 s.", "Together these used 16 vCPU-minutes."]}}